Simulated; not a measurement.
{"formula": "AgCu2NbSe4", "space_group": "P-42m", "property": "refractive index and optical absorption", "method": {"name": "r²SCAN+rVV10 by independent particles, moved to HSE06's gap, without excitons, local fields, phonons or spin–orbit coupling", "program": "dft", "known_error": "In our tests on 54 crystals with direct gaps over 1.2 eV, it missed the refractive index measured below the gap by 3% on average, while Abbe numbers were about a quarter too high, and absorption near the edge was often only half the measured."}, "notes": ["The onsets share the error of HSE06's gap. In our tests on nine compounds of Cu with an early transition metal, HSE06 was usually too wide, by 0.3 eV on average, and in two such oxides of Ag it was within 0.25.", "The remaining notes are on the crystal's structure and ground state.", "r²SCAN+rVV10 puts Cu's and Ag's filled d levels too high, so such a compound's gap is typically 0.6 to 1.1 eV too narrow, and can close."], "structure": {"cell": {"a": 5.649, "c": 6.034}, "sites": [["Ag", "1a", 0, 0, 0], ["Cu", "2f", 0.5, 0, 0.5], ["Nb", "1c", 0, 0, 0.5], ["Se", "4n", 0.2566, 0.2566, 0.274]], "relaxed_in": "r²SCAN+rVV10", "starting_structure": "a calculated one, made by putting other elements into a structure from the Materials Project or the Crystallography Open Database and relaxing it with the learned potential PET-OMat"}, "values": {"refractive_index_at_long_wavelengths": 2.65, "electronic_permittivity": 7.03, "refractive_index_at_589_nm": 2.93, "refractive_index_at_589_nm_by_polarisation": {"across c": 2.99, "along c": 2.81}, "birefringence_at_long_wavelengths": 0.117, "birefringence_at_589_nm": 0.186, "abbe_number": null, "onset_of_direct_absorption_at_1_per_μm_eV": 2.76, "onset_above_band_gap_eV": 0.74, "onset_of_direct_absorption_at_10_per_μm_eV": 2.94, "direct_absorption_at_589_nm_per_μm": 0, "efficiency_of_an_ideal_solar_cell_0.5_μm_thick_by_direct_absorption_percent": 5.6}, "ground_state": {"method": "r²SCAN+rVV10", "program": "dft", "energy_above_hull_meV_per_atom": 0, "magnetic_order": "none"}, "notes_on_the_results": {"notes": ["Every transition is moved up by 0.76 eV, which makes the least direct gap 2.68 eV, as in HSE06. The band gap in HSE06 is 2.02 eV, and without phonons nothing is absorbed between the two.", "The transition across r²SCAN+rVV10's least direct gap, at Z, is weak: its Kane energy 2|p|²/m is 0.13 eV, as a mean over polarisations (0.19 across c and 0.00 along c). That is summed over the 2 transitions within about 0.03 eV of the lowest. The first transition at that point whose mean Kane energy is 1 eV or more lies 0.71 eV higher.", "The polarisations' onsets lie close together: their spread, from where one reaches 1 per μm to where all do, is 0.08 eV.", "Up to 10 eV, the mean ε₂, smoothed, has peaks of 9.4 at 3.8 eV, 10 at 4.3 eV, 6.4 at 6.8 eV and 5.9 at 8.2 eV.", "The mean index rises by 0.3233 from 656 to 486 nm, for an Abbe number of 6.0, which doesn't count, since the crystal absorbs at or near those wavelengths.", "Sunlight (AM1.5G) offers 14.2 mA/cm² above the band gap of 2.02 eV, of which a film 500 nm thick on a mirror, with no reflection at its front, absorbs 3.6 by direct transitions. With only the radiative loss of a perfect absorber with that gap, a film's efficiency would be 5.6%. With so indirect a gap a real film also absorbs with a phonon's help, as silicon does, and could be far more efficient."]}, "run_times": {"this_property": ["HSE06 single point with band energies (8 atoms, 5×5×5 k-mesh, bands at 9 k-points): 42 s on 16 vCPUs (AMD EPYC).", "r²SCAN+rVV10 single point with independent-particle optics, 2 runs (8 atoms, 5×5×5 k-mesh): 24 s (1 k-point for the optics, 20 empty bands) and 3.9 min (41 empty bands) on 4 vCPUs (AMD EPYC).", "Together these used 28 vCPU-minutes."]}}